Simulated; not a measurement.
{"formula": "NbVMo14", "space_group": "Cmmm", "property": "relaxed structure and formation energy", "method": {"name": "r²SCAN", "program": "dft", "known_error": "On alloys and other crystals with few anions or none in our tests, it missed measured formation enthalpies by 0.05 eV per atom and volumes by 1.5% on average. Its competing phases and elements may have used any of our builds. Put on one zero, their energies agreed within 0.13 meV per atom in nine of ten, but about one magnetic run in fifty ended in another state."}, "notes": ["A learned potential took the relaxation's first steps, and DFT finished it. No distortion of lower symmetry was looked for, except any that an order of spins or orbitals brings, so the crystal may be unstable against one.", "The hull is built from a list of measured and predicted phases of these elements, in the same method. Most of those were relaxed by a learned potential and then loosely by DFT, which in a few left the potential's cell as it was.", "In our tests the cohesive energies of 22 transition metals missed by 0.4 eV per atom on average, and a compound carries its elements' errors in proportion.", "The states at the Fermi level are averaged over about 0.1 eV.", "A label such as Mo1 counts that element's sites, in the structure's order.", "The formation energy is relative to bcc Nb, bcc V and bcc Mo.", "Our list of phases has no other structure of this formula, so none was compared."], "values": {"formation_energy_eV_per_atom": -0.049, "energy_above_hull_meV_per_atom": 5, "cohesive_energy_eV_per_atom": 5.67, "band_gap_eV": 0.0, "states_at_fermi_level_per_eV_per_atom": 0.49, "unenhanced_sommerfeld_coefficient_mJ_per_K2_per_mol_of_atoms": 1.15, "density_g_per_cm3": 9.89, "volume_Å3_per_atom": 15.61, "magnetic_order": "none", "dimensions_of_bonding": 3, "is_polar": false, "nearest_neighbours_Å": {"Mo–Mo": 2.71, "Nb–Mo": 2.73, "V–Mo": 2.73}, "neighbours": {"Nb": "12 Mo (4 at 2.73, 4 at 2.74 and 4 at 3.15 Å) and 2 V at 3.15 Å", "V": "12 Mo (8 at 2.73 and 4 at 3.14 Å) and 2 Nb at 3.15 Å", "Mo1, Mo2 and Mo4": "14 Mo (8 at 2.71 to 2.73 and 6 at 3.14 to 3.16 Å)", "Mo3": "10 Mo (4 at 2.72, 2 at 3.15 and 4 at 3.16 Å), 2 Nb at 2.73 Å and 2 V at 2.73 Å", "Mo5": "12 Mo (8 at 2.71 to 2.74 and 4 at 3.15 to 3.16 Å), 1 V at 3.14 Å and 1 Nb at 3.15 Å", "Mo6": "12 Mo (6 at 2.71 to 2.74 and 6 at 3.12 to 3.18 Å), 1 V at 2.73 Å and 1 Nb at 2.74 Å"}, "lowest_mixture_of_other_formulas": [{"formula": "NbMo7", "space_group": "P4/mmm", "share_of_atoms": 0.5, "formation_energy_eV_per_atom": -0.048, "structure_is_from": "OQMD"}, {"formula": "VMo5", "space_group": "Cmmm", "share_of_atoms": 0.25, "formation_energy_eV_per_atom": -0.078, "structure_is_from": "Alexandria"}, {"formula": "VMo11", "space_group": "Immm", "share_of_atoms": 0.25, "formation_energy_eV_per_atom": -0.041, "structure_is_by_analogy": true}], "energy_above_that_mixture_meV_per_atom": 5}, "structure": {"cell": {"a": 6.295, "b": 8.911, "c": 8.906}, "sites": [["Nb", "2a", 0, 0, 0], ["V", "2b", 0.5, 0, 0], ["Mo", "2c", 0.5, 0, 0.5], ["Mo", "2d", 0, 0, 0.5], ["Mo", "4e", 0.25, 0.25, 0], ["Mo", "4f", 0.25, 0.25, 0.5], ["Mo", "8n", 0, 0.2511, 0.2495], ["Mo", "8o", 0.2523, 0, 0.251]], "relaxed_in": "r²SCAN", "before_relaxation": {"source": "a calculated one from the Alexandria database", "space_group": "Cmmm", "cell": {"a": 6.324, "b": 8.956, "c": 8.949}, "sites": [["Nb", "2a", 0, 0, 0], ["V", "2b", 0.5, 0, 0], ["Mo", "2c", 0.5, 0, 0.5], ["Mo", "2d", 0, 0, 0.5], ["Mo", "4e", 0.25, 0.25, 0], ["Mo", "4f", 0.25, 0.25, 0.5], ["Mo", "8n", 0, 0.2512, 0.2494], ["Mo", "8o", 0.2524, 0, 0.2507]]}}, "notes_on_the_results": {"notes": ["The relaxed crystal is itself among the listed phases, one from Alexandria.", "No lower state came from starting with parallel spins."]}, "run_times": {"relaxation_and_ground_state": ["The learned potential PET-OMat, first guess at the structure, which DFT may not use (16 atoms): 7 s on 4 vCPUs (Intel Xeon).", "r²SCAN single point, 2 runs (16 atoms): 15 s (144 k-points, light settings) and 22 s (48 k-points, spin-polarised) on 4 vCPUs (AMD EPYC).", "r²SCAN single point, 3 runs (16 atoms): from 12 s (144 k-points, spin-polarised, light settings) to 28 s (864 k-points) on 16 vCPUs (AMD EPYC), summing to 53 s.", "r²SCAN relaxation, 2 runs (16 atoms, 5 steps): 18 s (144 k-points) and 38 s (864 k-points) on 16 vCPUs (AMD EPYC).", "r²SCAN single point with band energies (16 atoms, 245 k-points, bands at 154 k-points): 20 s on 16 vCPUs (AMD EPYC).", "Together these used 37 vCPU-minutes."]}}